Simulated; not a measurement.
{"series": "on TiN(111), with a full layer of NH in the places of the next N: first TiCl₄ binds at N–H and loses Cl as HCl; and in this step HY replaces the grafted group's Cl with Y, releasing HCl", "what_changes": "the molecule HY", "about": "These values are gathered from the members' own records, and the series may have further members that aren't given here. A pair of members is compared in the methods that have both. The methods disagree on it if two put it in opposite orders, each by more than any stated margin, and it's otherwise too close to tell if one is within that margin. Signs are counted likewise. A percentage is null where the mean size is within the margin. Agreement between methods doesn't show that they're right.", "quantities": [{"quantity": "the barrier from the lowest earlier minimum on the surface to the saddle, in eV"}, {"quantity": "the largest rise on the whole way from the reactants to the products, any desorption included, in eV"}, {"quantity": "the saddle's energy from the gas, in eV"}, {"quantity": "the adsorption energy, in eV", "methods_and_checks": ["Plane-wave PAW DFT on slabs in the DFT code, with no zero-point terms. A learned potential proposed the structures, r²SCAN+rVV10 converged them, and any other method is a single point on those. This sort of step missed our check against measurements. Against 4 measured apparent activation energies, of silanes with silica's OH and of water with Al–CH₃, with zero-point terms added, r²SCAN+rVV10 was off by 0.27 eV on average (31% of their mean size), and too low in 2. On the same structures the error was 0.26 eV (30%) in HSE06-D3(BJ), 0.28 eV (33%) in rev-vdW-DF2, 0.48 eV (56%) in RPBE. Of 5 differences over 0.3 eV between those cases, r²SCAN+rVV10 had the right sign in 3, and was off by 0.45 eV (55%) on average. One reference was measured in supercritical CO₂, and one is our slope through two measured rates. No barrier of a metal precursor, or on a nitride, was checked. As a rough test of energies, one molecule's ligand exchanges in r²SCAN+rVV10 released this share of a whole cycle's measured heat, which includes the film's condensation: 72% for Al₂O₃. RPBE has no dispersion term, so can put a state that dispersion binds, as it does a large adsorbed molecule, far too high. The methods' agreement is therefore also counted without it."], "members": [{"member": "NH₃", "note": "Its own record lists a doubt.", "r²SCAN+rVV10": -0.67, "rev-vdW-DF2": -0.63, "RPBE": -0.27}, {"member": "N₂H₄", "r²SCAN+rVV10": -1.01, "rev-vdW-DF2": -0.96, "RPBE": -0.37}], "agreement": {"margin": 0.03, "all methods but RPBE": {"on_each_member's_sign": {"agree": 2, "disagree": 0}, "on_each_pair's_order": {"agree": 1, "disagree": 0}}, "all methods": {"on_each_member's_sign": {"agree": 2, "disagree": 0}, "on_each_pair's_order": {"agree": 1, "disagree": 0}}, "rev-vdW-DF2 against r²SCAN+rVV10": {"on_each_member's_sign": {"agree": 2, "disagree": 0}, "on_each_pair's_order": {"agree": 1, "disagree": 0}, "mean_difference": 0.045, "mean_absolute_difference_as_percent_of_the_mean_size": 5.4, "mean_absolute_difference_in_changes_between_members_as_percent_of_their_mean_size": 2.9}, "RPBE against r²SCAN+rVV10": {"on_each_member's_sign": {"agree": 2, "disagree": 0}, "on_each_pair's_order": {"agree": 1, "disagree": 0}, "mean_difference": 0.52, "mean_absolute_difference_as_percent_of_the_mean_size": 61.9, "mean_absolute_difference_in_changes_between_members_as_percent_of_their_mean_size": 70.6}}}, {"quantity": "the reaction energy, in eV", "methods_and_checks": ["Plane-wave PAW DFT on slabs in the DFT code, with no zero-point terms. A learned potential proposed the structures, r²SCAN+rVV10 converged them, and any other method is a single point on those. This sort of step missed our check against measurements. Against 4 measured apparent activation energies, of silanes with silica's OH and of water with Al–CH₃, with zero-point terms added, r²SCAN+rVV10 was off by 0.27 eV on average (31% of their mean size), and too low in 2. On the same structures the error was 0.26 eV (30%) in HSE06-D3(BJ), 0.28 eV (33%) in rev-vdW-DF2, 0.48 eV (56%) in RPBE. Of 5 differences over 0.3 eV between those cases, r²SCAN+rVV10 had the right sign in 3, and was off by 0.45 eV (55%) on average. One reference was measured in supercritical CO₂, and one is our slope through two measured rates. No barrier of a metal precursor, or on a nitride, was checked. As a rough test of energies, one molecule's ligand exchanges in r²SCAN+rVV10 released this share of a whole cycle's measured heat, which includes the film's condensation: 72% for Al₂O₃. RPBE has no dispersion term, so can put a state that dispersion binds, as it does a large adsorbed molecule, far too high. The methods' agreement is therefore also counted without it."], "members": [{"member": "NH₃", "note": "Its own record lists a doubt. In RPBE another of its products lies lower.", "r²SCAN+rVV10": 0.97, "rev-vdW-DF2": 0.93, "RPBE": 0.91}, {"member": "N₂H₄", "r²SCAN+rVV10": 0.53, "rev-vdW-DF2": 0.51, "RPBE": 0.75}], "agreement": {"margin": 0.03, "all methods but RPBE": {"on_each_member's_sign": {"agree": 2, "disagree": 0}, "on_each_pair's_order": {"agree": 1, "disagree": 0}}, "all methods": {"on_each_member's_sign": {"agree": 2, "disagree": 0}, "on_each_pair's_order": {"agree": 1, "disagree": 0}}, "rev-vdW-DF2 against r²SCAN+rVV10": {"on_each_member's_sign": {"agree": 2, "disagree": 0}, "on_each_pair's_order": {"agree": 1, "disagree": 0}, "mean_difference": -0.03, "mean_absolute_difference_as_percent_of_the_mean_size": 4.0, "mean_absolute_difference_in_changes_between_members_as_percent_of_their_mean_size": 4.5}, "RPBE against r²SCAN+rVV10": {"on_each_member's_sign": {"agree": 2, "disagree": 0}, "on_each_pair's_order": {"agree": 1, "disagree": 0}, "mean_difference": 0.08, "mean_absolute_difference_as_percent_of_the_mean_size": 18.7, "mean_absolute_difference_in_changes_between_members_as_percent_of_their_mean_size": 63.6}}}]}